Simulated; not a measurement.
{"formula": "Sc(O2)(PO4)", "space_group": "P2_1/c", "property": "a calculation that gave no result", "of": {"calculation": "the spins' linear response", "settings": {"transition": "Néel", "functional": "r2SCAN"}}, "method": {"name": "the spins' linear response, for the crystal as relaxed in r²SCAN", "program": "dft"}, "notes": ["The remaining notes are on the crystal's structure and ground state.", "Where the moments lie on non-metals, the gap in r²SCAN can be far narrower than a hybrid functional's.", "r²SCAN can choose the wrong magnetic order, or give one to a crystal that really has none."], "structure": {"cell": {"a": 5.71, "b": 9.619, "c": 11.258, "beta": 118.69}, "sites": [["Sc", "4e", 0.1961, 0.1819, 0.1765], ["P", "4e", 0.1604, 0.6773, 0.6739], ["O", "4e", 0.0111, 0.7043, 0.5209], ["O", "4e", 0.0049, 0.2348, 0.7631], ["O", "4e", 0.2008, 0.5205, 0.7005], ["O", "4e", 0.2118, 0.0298, 0.6247], ["O", "4e", 0.2742, 0.498, 0.0394], ["O", "4e", 0.4317, 0.7509, 0.7374]], "relaxed_in": "r²SCAN", "starting_structure": "a calculated one from the Alexandria database"}, "ground_state": {"method": "r²SCAN", "program": "dft", "energy_above_hull_meV_per_atom": 119, "magnetic_order": "antiferromagnetic"}, "notes_on_the_results": {"notes": ["The calculation in r²SCAN gave no ordering temperature. The response couldn't be completed, as happens where a moment dies on the finer mesh or the state is unstable, so there are no values."]}, "run_times": {"this_calculation": ["r²SCAN single point (32 atoms, 45 k-points, spin-polarised, light settings): 18 s on 16 vCPUs (AMD EPYC).", "r²SCAN single point with exchange couplings, stopped by an error (32 atoms, 45 k-points, spin-polarised): 3.9 min on 32 vCPUs (AMD EPYC).", "Together these used 2.2 vCPU-hours."]}}